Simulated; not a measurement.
{"material": "amorphous Si₄₈Se₅₂", "nominal_atomic_percent": {"Se": 52.0, "Si": 48.0}, "how_its_cells_were_made": "A learned potential (a NEP) cooled 6 melts of about 100 atoms (starting temperature 1200 K) at 0.7 K/ps, under 0.3 GPa, and another, PET-MAD, annealed them. VASP, in r²SCAN+rVV10 without spin, then relaxed each glass's atoms and volume at 0 K. The melts were cooled under a load, which was chosen to bring six trial glasses near their measured densities. So fast a quench leaves more disorder than a real glass has, and the composition may really crystallise or unmix.", "cell": "Number 6 of 6. One cell's values scatter about the glass's.", "atoms_in_the_cell": {"Se": 52, "Si": 48}, "structure": {"method": "A learned potential's quench, last relaxed in r²SCAN+rVV10 by our DFT code.", "cubic_cell_side_angstrom": 14.036, "positions_angstrom": {"Se": [[10.56, 12.37, 6.18], [3.34, 13.99, 3.16], [9.73, 3.5, 13.79], [2.34, 7.72, 2.23], [3.43, 11.52, 0.07], [13.26, 8.22, 4.42], [10.74, 7.36, 9.65], [7.14, 12.33, 13.94], [13.08, 11.74, 13.4], [11.51, 10.37, 2.46], [8.95, 13.26, 2.72], [10.71, 1.95, 4.38], [10.69, 6.55, 1.62], [9.86, 9.59, 12.79], [0.13, 8.79, 10.64], [8.01, 4.32, 3.08], [1.05, 11.1, 3.26], [13.71, 5.75, 0.04], [1.45, 12.39, 11.05], [0.62, 11.51, 7.78], [9.89, 8.47, 5.85], [5.81, 2.36, 4.82], [8.71, 3.07, 10.17], [3.26, 7.38, 12.37], [3.48, 9.66, 9.52], [11.41, 11.31, 9.75], [10.97, 0.71, 8.85], [2.2, 6.41, 8.78], [6.21, 13.05, 5.96], [5.08, 1.33, 8.56], [9.86, 13.68, 12.87], [4.53, 10.64, 2.02], [13.46, 13.71, 2.59], [2.45, 1.56, 11.47], [2.34, 8.94, 5.97], [7.29, 6.47, 0.31], [13.69, 4.9, 5.86], [1.68, 2.3, 0.89], [4.99, 12.86, 11.08], [9.69, 4.11, 6.7], [13.72, 1.24, 6.37], [5.79, 7.72, 9.1], [8.06, 12.87, 9.32], [12.99, 1.56, 13.27], [6.21, 2.64, 12.71], [6.11, 9.28, 12.69], [3.13, 5.03, 5.51], [7.99, 9.46, 2.06], [5.73, 9.43, 5.33], [13.61, 3.82, 10.54], [6.52, 6.0, 5.8], [4.58, 4.79, 1.47]], "Si": [[2.51, 4.01, 2.13], [10.14, 12.67, 8.42], [9.12, 8.09, 11.17], [7.95, 6.26, 12.16], [9.16, 7.71, 7.93], [12.25, 1.24, 1.39], [9.38, 11.0, 3.04], [8.96, 5.15, 1.18], [5.09, 3.61, 8.35], [1.33, 8.93, 3.91], [1.27, 1.2, 8.06], [5.17, 4.18, 6.08], [3.24, 4.53, 9.59], [4.82, 11.5, 9.23], [4.53, 4.05, 13.35], [1.02, 5.85, 2.01], [12.39, 2.86, 3.07], [7.75, 8.85, 9.38], [3.72, 1.38, 4.92], [1.53, 6.95, 10.92], [7.04, 10.93, 8.66], [7.89, 10.15, 13.87], [9.21, 10.67, 5.43], [3.24, 11.71, 3.58], [13.51, 6.05, 3.87], [5.35, 11.46, 12.86], [0.43, 13.31, 9.2], [3.81, 10.68, 5.63], [0.11, 2.91, 4.78], [2.39, 3.21, 4.31], [12.12, 13.64, 12.46], [8.13, 5.63, 7.39], [6.28, 6.09, 10.61], [3.39, 0.63, 7.15], [1.55, 2.88, 9.79], [9.88, 4.09, 4.42], [7.14, 4.46, 9.19], [11.55, 5.11, 3.15], [0.82, 5.0, 12.16], [4.28, 5.49, 11.56], [7.08, 10.97, 6.31], [1.4, 10.53, 9.73], [12.32, 13.4, 10.11], [8.13, 3.91, 12.21], [2.36, 3.27, 12.97], [4.26, 12.46, 7.14], [10.45, 13.77, 1.06], [12.15, 12.25, 1.38]]}}, "density": {"method": "The volume that VASP's r²SCAN+rVV10 gave after the learned potential's quench.", "known_error": "It was about 4% under the measured density in 32 chalcogenide glasses and films.", "g_per_cm3": 3.28}, "thermal_conductivity": {"method": "Calculated by the harmonic theory of Allen and Feldman, in r²SCAN+rVV10 without spin, by our plane-wave PAW DFT code. That relaxed the cell's atoms again at its volume, to 0.003 eV/Å, and found its force constants by perturbation theory, at 300 eV and Γ. They were interpolated to 4×4×4 wavevectors, with the long-ranged forces of the Born charges. A mode's diffusivity sums its couplings to the others by the heat flux, and we gave that sum's delta function a Gaussian's standard deviation of 0.61 meV, which is four spacings of the lower half of the modes. The modes have Bose–Einstein statistics, and the structure is frozen at every temperature. Anharmonicity, the long free paths of sound waves, any electrons' heat and a film's interfaces are left out.", "known_error": "It usually reads low, and it failed its check on changes. For about 35 chalcogenide glasses and films at room temperature, it gave a median of about 0.75 of the measured value, and 0.6 to 1.15 for eight in ten. Most bulk selenides read about 0.7, as did Ge₂Sb₂Te₅, the best-measured film, while one laboratory's films and two Te-rich glasses mostly read high. It followed the changes among bulk Ge–Ga–Se glasses, but among like tellurides it did worse than assuming none. Other temperatures are unchecked, and many such glasses soften or crystallise below 600 K.", "at_300_k_w_per_m_k": 0.198, "along_x_y_and_z_at_300_k_w_per_m_k": [0.178, 0.191, 0.226], "by_temperature_w_per_m_k": {"100 K": 0.154, "150 K": 0.175, "200 K": 0.187, "250 K": 0.194, "300 K": 0.198, "400 K": 0.204, "500 K": 0.206, "600 K": 0.208}}, "dielectric_response": {"method": "Perturbation theory in r²SCAN+rVV10 by our DFT code, on one shifted k-point, with the ions' part from the harmonic modes at Γ. One soft mode can dominate that part in a cell.", "known_error": "These weren't checked against measurements, and defect levels in a quenched cell's gap can inflate them. In 99 chalcogenide cells the electronic constant was a median 6% above that of a method in VASP, and the static one 9%.", "electronic_dielectric_constant": 6.17, "static_dielectric_constant": 7.61, "mean_born_charges_e": {"Se": -1.26, "Si": 1.36}}, "run_times": ["r²SCAN+rVV10 relaxation, perturbation theory with a field and Allen–Feldman sums in our DFT code (100 atoms): 672 s on 16 vCPUs (AMD EPYC)."]}